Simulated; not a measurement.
{"formula": "Sr3CaSn4O12", "space_group": "Pm", "property": "phonon spectrum", "method": {"name": "harmonic phonons by finite displacements in r²SCAN", "program": "The DFT code for the forces and phonopy 4.13 for the interpolation, with our own scripts for the force constants and sums", "known_error": "In our tests of r²SCAN on insulators without moments, the highest optical frequency at Γ, without any longitudinal shift, was typically 1.3% from the measured one (91 crystals) and the entropy at 298 K 1.2% (62), with nine in ten within about 6 and 4%, but one soft polar mode was 30% too low."}, "notes": ["The force constants are from frozen waves at 8 distinct wavevectors, on a superlattice that is at least 11 Å across.", "The LO–TO splitting is from Born charges and ε∞ found by perturbation theory with r²SCAN.", "The optical frequencies at Γ are without the shift of the longitudinal modes.", "The sums over the modes are given whether or not the crystal survives to each temperature, and leave out anharmonicity and thermal expansion.", "An instability between the calculated wavevectors could be missed, as could a weak one to a uniform strain.", "The Debye temperature is that of a Debye spectrum with the same mean frequency, and can lie far from the usual one, which rests on the sound waves.", "The dispersion's lines are in the reciprocal axes of the conventional cell, and run from Γ up to the wave that doubles the primitive cell. A point with * is interpolated, which is least sure for the lowest branches, and can make a real mode imaginary. At ζ = 0 the longitudinal modes have their shift for that direction.", "Wavevectors q are in the reciprocal axes of the conventional cell.", "The values leave out spin–orbit coupling.", "The remaining notes are on the crystal's structure and ground state.", "The gap in r²SCAN is typically 20 to 30% too narrow, by our tests."], "structure": {"cell": {"a": 5.672, "b": 8.047, "c": 5.721, "beta": 89.93}, "sites": [["Sr", "1a", 0, 0, 0], ["Sr", "1a", 0.4836, 0, 0.4932], ["Sr", "1b", 0.4975, 0.5, 0.5594], ["Ca", "1b", 0.9841, 0.5, 0.0738], ["Sn", "2c", 0.4922, 0.2523, 0.0279], ["Sn", "2c", 0.993, 0.2517, 0.5307], ["O", "1a", 0.5627, 0, 0.0372], ["O", "1a", 0.9206, 0, 0.5507], ["O", "1b", 0.0632, 0.5, 0.4916], ["O", "1b", 0.4007, 0.5, 0.0158], ["O", "2c", 0.2069, 0.2113, 0.244], ["O", "2c", 0.2836, 0.2151, 0.7393], ["O", "2c", 0.708, 0.288, 0.3127], ["O", "2c", 0.787, 0.299, 0.8224]], "relaxed_in": "r²SCAN", "starting_structure": "a calculated one from the Materials Project"}, "values": {"has_imaginary_modes": false, "highest_frequency_cm-1": 746, "optical_frequencies_at_gamma_cm-1": [100, 107, 117, 118, 121, 123, 135, 137, 147, 151, 155, 156, 159, 164, 170, 174, 183, 204, 211, 225, 232, 243, 244, 247, 257, 258, 264, 265, 275, 285, 286, 292, 315, 330, 334, 339, 341, 350, 368, 386, 393, 408, 414, 442, 461, 494, 500, 502, 613, 618, 621, 627, 635, 641, 694, 724, 744], "highest_longitudinal_frequency_at_gamma_cm-1": 745, "frequencies_at_zone_boundary_cm-1": {"q = (0, 1/2, 0)": [68, 72, 74, 77, 115, 117, 118, 123, 126, 127, 136, 137, 145, 158, 158, 166, 178, 186, 187, 190, 204, 212, 213, 215, 236, 246, 247, 252, 265, 270, 279, 280, 283, 284, 303, 312, 326, 332, 340, 346, 368, 383, 398, 408, 426, 429, 450, 452, 498, 500, 546, 572, 615, 617, 637, 639, 694, 720, 735, 744], "q = (1/2, 1/2, 0)": [77, 85, 93, 98, 100, 102, 113, 121, 125, 126, 129, 138, 159, 161, 171, 179, 190, 191, 194, 204, 206, 210, 211, 214, 215, 225, 229, 234, 264, 268, 271, 273, 309, 311, 312, 315, 327, 330, 330, 339, 369, 374, 374, 383, 452, 454, 457, 460, 559, 563, 567, 571, 575, 575, 586, 596, 727, 734, 736, 746], "q = (1/2, 0, 1/2)": [80, 81, 93, 98, 108, 112, 120, 121, 125, 130, 131, 135, 141, 143, 155, 157, 158, 172, 190, 208, 214, 216, 222, 226, 237, 241, 243, 247, 276, 279, 284, 292, 295, 299, 331, 332, 336, 337, 338, 344, 372, 374, 376, 383, 442, 444, 461, 465, 496, 503, 609, 617, 620, 626, 635, 635, 685, 699, 719, 730], "q = (1/2, 0, 0)": [81, 88, 91, 97, 103, 105, 119, 121, 122, 126, 132, 142, 153, 159, 172, 174, 177, 179, 192, 194, 199, 203, 216, 217, 221, 235, 241, 245, 264, 265, 272, 280, 300, 310, 316, 318, 321, 336, 339, 346, 366, 371, 374, 384, 443, 451, 462, 470, 538, 540, 561, 567, 575, 579, 623, 631, 718, 729, 731, 741], "q = (0, 1/2, 1/2)": [88, 88, 90, 91, 97, 97, 108, 118, 126, 128, 129, 137, 171, 171, 177, 188, 189, 191, 199, 202, 208, 208, 212, 223, 231, 236, 237, 251, 261, 262, 265, 267, 302, 304, 309, 309, 341, 345, 352, 354, 374, 374, 375, 382, 433, 438, 439, 441, 563, 565, 571, 579, 581, 586, 587, 597, 727, 734, 734, 744], "q = (0, 0, 1/2)": [88, 95, 97, 100, 104, 106, 110, 117, 118, 131, 140, 143, 144, 148, 174, 178, 179, 181, 191, 197, 208, 220, 221, 224, 231, 234, 240, 251, 271, 276, 278, 286, 289, 295, 313, 318, 320, 326, 357, 362, 375, 381, 389, 391, 412, 415, 454, 456, 536, 538, 575, 579, 583, 589, 623, 631, 719, 726, 730, 738], "q = (1/2, 1/2, 1/2)": [93, 94, 101, 102, 102, 111, 111, 115, 123, 125, 125, 137, 147, 149, 151, 155, 190, 191, 198, 202, 204, 207, 208, 220, 241, 245, 248, 254, 278, 278, 283, 295, 305, 306, 316, 321, 331, 334, 335, 340, 371, 372, 374, 377, 449, 452, 455, 456, 544, 546, 558, 570, 612, 615, 632, 633, 708, 717, 719, 730]}, "dispersion_cm-1": {"(ζ, 0, 0)": {"ζ = 0": [0, 0, 0, 100, 108, 117, 118, 121, 124, 135, 137, 147, 151, 155, 156, 159, 170, 174, 175, 184, 205, 212, 225, 232, 244, 247, 257, 258, 264, 265, 271, 276, 285, 286, 293, 315, 333, 334, 341, 342, 367, 386, 393, 408, 414, 441, 461, 470, 494, 500, 502, 613, 620, 621, 627, 635, 694, 719, 730, 744], "ζ = 1/4*": [52, 53, 87, 106, 107, 108, 117, 119, 126, 132, 135, 141, 145, 153, 154, 161, 172, 175, 182, 188, 196, 213, 225, 238, 240, 244, 250, 251, 257, 259, 268, 286, 286, 296, 310, 316, 328, 335, 338, 346, 361, 370, 387, 402, 425, 451, 461, 471, 507, 520, 526, 587, 607, 609, 622, 632, 716, 719, 729, 743], "ζ = 1/2": [81, 88, 91, 97, 103, 105, 119, 121, 122, 126, 132, 142, 153, 159, 172, 174, 177, 179, 192, 194, 199, 203, 216, 217, 221, 235, 241, 245, 264, 265, 272, 280, 300, 310, 316, 318, 321, 336, 339, 346, 366, 371, 374, 384, 443, 451, 462, 470, 538, 540, 561, 567, 575, 579, 623, 631, 718, 729, 731, 741]}, "(0, ζ, 0)": {"ζ = 0": [0, 0, 0, 101, 107, 117, 118, 123, 126, 136, 137, 149, 155, 156, 158, 164, 167, 170, 181, 183, 204, 211, 225, 232, 243, 247, 257, 258, 264, 265, 275, 281, 285, 287, 292, 318, 330, 334, 339, 350, 368, 386, 393, 408, 414, 442, 444, 461, 494, 500, 502, 613, 618, 622, 635, 641, 686, 724, 726, 745], "ζ = 1/4*": [38, 40, 68, 95, 98, 116, 117, 121, 126, 132, 142, 145, 153, 158, 162, 164, 175, 175, 179, 185, 199, 207, 225, 230, 238, 247, 253, 256, 261, 271, 273, 282, 283, 288, 296, 317, 328, 335, 337, 349, 367, 385, 395, 412, 414, 438, 446, 458, 497, 501, 516, 603, 614, 617, 636, 640, 690, 723, 730, 744], "ζ = 1/2": [68, 72, 74, 77, 115, 117, 118, 123, 126, 127, 136, 137, 145, 158, 158, 166, 178, 186, 187, 190, 204, 212, 213, 215, 236, 246, 247, 252, 265, 270, 279, 280, 283, 284, 303, 312, 326, 332, 340, 346, 368, 383, 398, 408, 426, 429, 450, 452, 498, 500, 546, 572, 615, 617, 637, 639, 694, 720, 735, 744]}, "(0, 0, ζ)": {"ζ = 0": [0, 0, 0, 100, 107, 117, 121, 121, 123, 135, 137, 147, 151, 156, 159, 160, 164, 170, 174, 190, 204, 214, 225, 234, 243, 244, 252, 258, 258, 264, 265, 276, 286, 291, 315, 330, 334, 338, 341, 349, 367, 384, 393, 408, 411, 414, 442, 471, 494, 500, 502, 613, 621, 627, 635, 637, 694, 718, 727, 744], "ζ = 1/4*": [53, 56, 84, 105, 106, 113, 118, 121, 129, 133, 135, 140, 145, 150, 159, 166, 173, 177, 184, 193, 204, 213, 225, 227, 242, 243, 251, 259, 264, 267, 271, 275, 290, 297, 313, 316, 330, 333, 351, 354, 372, 379, 398, 401, 406, 415, 447, 466, 506, 524, 532, 583, 616, 623, 625, 632, 714, 718, 726, 742], "ζ = 1/2": [88, 95, 97, 100, 104, 106, 110, 117, 118, 131, 140, 143, 144, 148, 174, 178, 179, 181, 191, 197, 208, 220, 221, 224, 231, 234, 240, 251, 271, 276, 278, 286, 289, 295, 313, 318, 320, 326, 357, 362, 375, 381, 389, 391, 412, 415, 454, 456, 536, 538, 575, 579, 583, 589, 623, 631, 719, 726, 730, 738]}}, "density_of_states": {"bin_width_cm-1": 40, "percent_of_modes": [0, 2, 11, 11, 10, 9, 9, 8, 7, 6, 2, 5, 1, 3, 4, 6, 0, 2, 5]}, "mean_frequency_cm-1": 317, "mean_frequency_by_element_cm-1": {"Sr": 142, "Ca": 185, "Sn": 220, "O": 405}, "debye_temperature_of_the_mean_frequency_K": 609, "widest_gap_cm-1": 44, "branch_groups": [{"branches": 48, "range_cm-1": [0, 471], "kinetic_energy_percent": {"O": 51, "Sn": 24, "Sr": 19}}, {"branches": 8, "range_cm-1": [494, 641], "kinetic_energy_percent": {"O": 97}}, {"branches": 4, "range_cm-1": [685, 746], "kinetic_energy_percent": {"O": 96}}], "zero_point_energy_meV_per_atom": 59.0, "vibrational_free_energy_meV_per_atom": {"50 K": 59, "100 K": 57, "200 K": 47, "298 K": 28, "600 K": -66, "1000 K": -247}, "vibrational_entropy_J_per_K_mol_atoms": {"50 K": 1.3, "100 K": 5.4, "200 K": 14.3, "298 K": 21.7, "600 K": 37.1, "1000 K": 49.3}, "isochoric_heat_capacity_J_per_K_mol_atoms": {"50 K": 3.2, "100 K": 9.2, "200 K": 16.6, "298 K": 20.0, "600 K": 23.5, "1000 K": 24.4}, "isochoric_specific_heat_at_298_K_J_per_g_K": 0.414, "mean_on_site_force_constant_N_per_m": {"Sr": 126, "Ca": 97, "Sn": 425, "O": 185}, "rms_displacement_along_one_axis_at_298_K_Å": {"Sr": 0.079, "Ca": 0.093, "Sn": 0.053, "O": 0.085}, "rms_displacement_along_one_axis_at_0_K_Å": {"Sr": 0.04, "Ca": 0.052, "Sn": 0.029, "O": 0.058}, "rms_displacement_by_axis_at_298_K_Å": {"Sr": {"a": 0.078, "b": 0.077, "c": 0.081}, "Ca": {"a": 0.089, "b": 0.102, "c": 0.087}, "Sn": {"a": 0.053, "b": 0.053, "c": 0.053}, "O": {"a": 0.083, "b": 0.086, "c": 0.087}}}, "ground_state": {"method": "r²SCAN", "program": "dft", "energy_above_hull_meV_per_atom": 8, "magnetic_order": "none"}, "notes_on_the_results": {"notes": ["The zone's boundary is listed only where a wave doubles the cell. The softest mode there has 44% of its kinetic energy on Sn, 37% on Sr and 18% on O."]}, "run_times": {"this_property": ["r²SCAN single point (20 atoms, 64 k-points): 37 s on 4 vCPUs (Intel Xeon).", "r²SCAN single point, 290 runs: from 5 s (20 atoms, 64 k-points) to 39 s (40 atoms, 32 k-points) on 16 vCPUs, summing to 74 min.", "r²SCAN DFPT permittivity and Born charges with their ground state (20 atoms, 60 k-points, further k-points of its own for the field's response): 31 s on 16 vCPUs (AMD EPYC).", "phonopy, phonon spectrum and thermal properties from given force constants (20 atoms): 6 s on 4 vCPUs (AMD EPYC).", "phonopy, phonon density of states from given force constants (20 atoms): 3 s on 4 vCPUs (AMD EPYC).", "phonopy, phonon dispersion from given force constants (20 atoms): 2 s on 4 vCPUs (AMD EPYC).", "Together these used 20 vCPU-hours."]}}